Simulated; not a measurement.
{"formula": "AgAl5S8", "space_group": "F-43m", "property": "dielectric response", "method": {"name": "r²SCAN perturbation theory, at 0 K", "program": "dft", "known_error": "In our tests against measurements, in r²SCAN, electronic permittivities over 5, in transition metals' compounds, were typically 16% too high (12 crystals), and static ones under 20 in those compounds were 13% off (10, mostly measured at room temperature)."}, "notes": ["The indices and the reflectance, at normal incidence, hold well below the gap and above the vibrations, and the polarisability is by Clausius and Mossotti's relation.", "Tensors have x along a and y in the plane of a and b, and a Born tensor is that of the atom at its site's listed position, with a row for each direction of the field. An element's sites are numbered in the structure's order.", "The listed frequencies are harmonic, at Γ and transverse, with each degenerate set given once. Stability away from Γ wasn't calculated.", "The static permittivity is for a cell that keeps its shape, so it leaves out any part from a piezoelectric strain.", "The remaining notes are on the crystal's structure and ground state.", "r²SCAN puts Cu's and Ag's filled d levels too high, so such a compound's gap is typically 0.6 to 1.1 eV too narrow, and can close."], "caution": "Some of these results are doubtful; see the notes after them.", "structure": {"cell": {"a": 10.12}, "sites": [["Ag", "4a", 0, 0, 0], ["Al", "4c", 0.25, 0.25, 0.25], ["Al", "16e", 0.6318, 0.6318, 0.6318], ["S", "16e", 0.3832, 0.3832, 0.3832], ["S", "16e", 0.8632, 0.8632, 0.8632]], "relaxed_in": "r²SCAN", "starting_structure": "a calculated one from the Materials Project"}, "values": {"static_permittivity": 10.9, "electronic_permittivity": 5.95, "ionic_permittivity": 4.92, "refractive_index": 2.44, "principal_refractive_indices": [2.439, 2.439, 2.439], "birefringence": 0.0, "reflectance_below_the_gap": 0.175, "electronic_polarisability_Å3_per_formula_unit": 38.5, "static_permittivity_tensor": [[10.9, 0, 0], [0, 10.9, 0], [0, 0, 10.9]], "electronic_permittivity_tensor": [[5.95, 0, 0], [0, 5.95, 0], [0, 0, 5.95]], "born_charges_e": [{"site": "Ag", "mean": 0.56}, {"site": "Al1", "mean": 3.13}, {"site": "Al2", "mean": 3.09, "tensor": [[3.09, 0.31, 0.31], [0.31, 3.09, 0.31], [0.31, 0.31, 3.09]]}, {"site": "S1", "mean": -2.19, "tensor": [[-2.19, -0.36, -0.36], [-0.36, -2.19, -0.36], [-0.36, -0.36, -2.19]]}, {"site": "S2", "mean": -1.82, "tensor": [[-1.82, 0.08, 0.08], [0.08, -1.82, 0.08], [0.08, 0.08, -1.82]]}], "infrared_active_frequencies_cm-1": [95, 172, 263, 308, 359, 361, 461], "permittivity_that_each_adds": [0.08, 0.28, 0.82, 0.53, 0.92, 2.16, 0.12], "other_optical_frequencies_cm-1": [113, 169, 197, 232, 315, 346, 368, 380, 471], "highest_polar_longitudinal_frequency_cm-1": 482}, "ground_state": {"method": "r²SCAN", "program": "dft", "energy_above_hull_meV_per_atom": 27, "magnetic_order": "none"}, "notes_on_the_results": {"notes": ["The k-mesh may be coarse for the vibrations. It wasn't refined further, since a small error in their forces would change the static permittivity by under 4%.", "Of the 4.92 that the ions add to the mean permittivity, 2.16 comes from the vibration at 361 cm⁻¹ (kinetic energy 62% S and 38% Al), 0.92 from that at 359 cm⁻¹ (56% Al and 43% S) and 0.82 from that at 263 cm⁻¹ (71% S and 23% Al). The lowest vibration that adds 0.1 or more is at 172 cm⁻¹ (55% S and 45% Al), and adds 0.28. The polar vibrations' mean frequency, weighted by what each adds and taken over inverse squares, is 307 cm⁻¹. That leaves out those under 172 cm⁻¹, which together add only 0.08.", "The lowest optical vibration's kinetic energy is 68% Ag and 23% S, and the highest one's 68% S and 32% Al."]}, "run_times": {"this_property": ["r²SCAN DFPT Γ-point phonons, permittivity and Born charges with their ground state (14 atoms, 4×4×4 k-mesh, further k-points of its own for the field's response): 20 s on 16 vCPUs (Intel Xeon)."]}}